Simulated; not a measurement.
{"formula": "K3PmY2S6", "space_group": "C2/m", "property": "effective masses", "method": {"name": "r²SCAN+rVV10 without spin–orbit coupling or phonons, as the bare bands' conductivity masses, averaged over each edge's carriers at 300 K", "program": "Our DFT code and BoltzTraP2 26.3.1", "known_error": "We have no test with 4f electrons in the core, and in our tests against HSE06 with spin–orbit coupling, r²SCAN's mean masses were 8% off for the electrons of 12 semiconductors and 13% off for the holes of nine, which were mostly too light."}, "notes": ["A carrier's mass is the harmonic mean over directions.", "The distance to the next band is the least at one k-point, among the states within 0.1 eV of the edge.", "Real 4f levels, which are left out, can lie within the gap, and then take the place of a band edge.", "Coordinates of k are in the reciprocal axes of the conventional cell.", "The remaining notes are on the crystal's structure and ground state.", "Pm is calculated as trivalent, with its 4f electrons held in the core, so their moment and levels are left out. Its PAW file is pslibrary's, regenerated with an added f projector that was set by agreement with VASP.", "The gap in r²SCAN+rVV10 is usually too narrow, but the 4f levels that are left out, above all Pr's and Tb's, can really lie inside a wide gap, and make the real one narrower still."], "structure": {"cell": {"a": 7.038, "b": 12.192, "c": 7.643, "beta": 107.89}, "sites": [["K", "2a", 0, 0, 0], ["K", "4g", 0, 0.3344, 0], ["Pm", "2d", 0, 0.5, 0.5], ["Y", "4h", 0, 0.1668, 0.5], ["S", "4i", 0.2287, 0, 0.7059], ["S", "8j", 0.2387, 0.3301, 0.7062]], "relaxed_in": "r²SCAN+rVV10", "starting_structure": "a calculated one from the Alexandria database"}, "values": {"electron_mass_mₑ": 0.57, "electron_masses_by_direction_mₑ": {"along b": 0.52, "along a": 0.52, "normal to the ab plane": 0.73}, "electron_density_of_states_mass_mₑ": 1.4, "effective_density_of_conduction_states_at_300_K_per_cm3": 4.2e+19, "conduction_bottom_at": "zone-boundary point k = (0, 1, 0)", "distance_to_the_next_conduction_band_eV": 0.45, "hole_mass_mₑ": 0.93, "hole_masses_by_direction_mₑ": {"along b": 0.68, "along a": 0.68, "normal to the ab plane": 3.6}, "hole_density_of_states_mass_mₑ": 1.7, "effective_density_of_valence_states_at_300_K_per_cm3": 5.5e+19, "valence_top_at": "Γ", "distance_to_the_next_valence_band_eV": 0.0}, "ground_state": {"method": "r²SCAN+rVV10", "program": "our DFT code", "energy_above_hull_meV_per_atom": 2, "magnetic_order_without_4f_moments": "none"}, "notes_on_the_results": {"notes": ["Two bands meet at the valence top, to within 5 meV."]}, "run_times": {"this_property": ["Our DFT code, r²SCAN+rVV10 single point with band energies, 6 runs (12 atoms, 40 k-points): from 14 s (bands at 154 k-points) to 30 s (bands at 293 k-points) on 16 vCPUs (Intel Xeon), summing to 1.9 min.", "BoltzTraP2, band interpolation and Boltzmann transport (12 atoms, 6 bands, 721 irreducible k-points): 26 s on 4 vCPUs (AMD EPYC).", "Together these used 33 vCPU-minutes."]}}